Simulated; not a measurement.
{"formula": "Sr5O(PO4)3", "space_group": "P6_3/m", "property": "band gap", "method": {"name": "HSE06, without phonons or spin–orbit coupling", "program": "dft", "known_error": "We have no test on such magnets, and in our tests on 44 magnetic insulators of 3d metals HSE06 missed the measured gap by 0.7 eV on average."}, "notes": ["HSE06's band edges were sought on its k-mesh, at points where the ground state's bands lie at or near their edges, and where its own levels pointed to a narrower gap. So a place that symmetry doesn't fix is usually taken from those bands, and is only rough.", "Coordinates of k are in the reciprocal axes of the conventional cell.", "The remaining notes are on the crystal's structure and ground state.", "r²SCAN can choose the wrong magnetic order, or give one to a crystal that really has none."], "values": {"band_gap_eV": 3.28, "gap_type": "indirect", "valence_top_at": "near k = (0.2, 0.07, 0)", "conduction_bottom_at": "A", "least_direct_gap_eV": 3.36, "least_direct_gap_at": "near k = (0.2, 0.07, 0)"}, "structure": {"cell": {"a": 9.789, "c": 7.291}, "sites": [["Sr", "4f", "1/3", "2/3", 0.0002], ["Sr", "6h", 0.0143, 0.2606, 0.25], ["P", "6h", 0.401, 0.3669, 0.25], ["O", "2a", 0, 0, 0.25], ["O", "6h", 0.1463, 0.6658, 0.25], ["O", "6h", 0.5388, 0.1221, 0.25], ["O", "12i", 0.0862, 0.3468, 0.5784]], "relaxed_in": "r²SCAN", "starting_structure": "a calculated one from the Alexandria database"}, "ground_state": {"method": "r²SCAN", "program": "dft", "energy_above_hull_meV_per_atom": 23, "band_gap_eV": 1.72, "magnetic_order": "antiferromagnetic"}, "run_times": {"this_property": ["HSE06 single point with band energies (42 atoms, 3×3×3 k-mesh, bands at 6 k-points, spin-polarised): 2.4 min on 32 vCPUs (AMD EPYC)."]}}